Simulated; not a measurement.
{"formula": "K4CdV5O15Cl", "space_group": "P4", "property": "phonon spectrum", "method": {"name": "harmonic phonons by finite displacements in r²SCAN", "program": "Our DFT code for the forces and phonopy 4.13 for the dynamical matrices, with our own scripts for the force constants, their interpolation and the sums", "known_error": "In our tests of r²SCAN, 11 of 136 crystals with a measured structure had an imaginary mode, and in 7 crystals whose lowest mode was at 20i to 73i cm⁻¹, VASP's lay within 9 cm⁻¹ of it. Those tests had phonopy's usual interpolation, and not this one, which hasn't been tested against measurement. It's least sure for the softest sound waves, which it can make too stiff or too soft, above all in layers, chains or molecules."}, "notes": ["The force constants are from frozen waves at 6 distinct wavevectors, on a superlattice that is at least 10 Å across.", "The LO–TO splitting is from Born charges and ε∞ found by perturbation theory in our DFT code with r²SCAN.", "The optical frequencies at Γ are without the shift of the longitudinal modes.", "The zone's boundary is listed only where a wave doubles the cell.", "A negative frequency is an imaginary one.", "The remaining notes are on the crystal's structure and ground state.", "In our tests on thirteen oxides of pentavalent V, the gap in r²SCAN was from 13% narrower than the measured one to 30% wider, and more often wider."], "caution": "Some of these results are doubtful; see the notes after them.", "structure": {"cell": {"a": 9.086, "c": 5.341}, "sites": [["K", "4d", 0.1647, 0.3258, 0], ["Cd", "1a", 0, 0, 0.4142], ["V", "1b", 0.5, 0.5, 0.4506], ["V", "4d", 0.1441, 0.6158, 0.4774], ["O", "1b", 0.5, 0.5, 0.7472], ["O", "2c", 0, 0.5, 0.3564], ["O", "4d", 0.1239, 0.7879, 0.3736], ["O", "4d", 0.1435, 0.6124, 0.7836], ["O", "4d", 0.3074, 0.543, 0.3558], ["Cl", "1a", 0, 0, 0.899]], "relaxed_in": "r²SCAN", "starting_structure": "a measured one from the Crystallography Open Database"}, "values": {"has_imaginary_modes": true, "most_imaginary_frequency_cm-1": -24, "most_imaginary_at": "R", "highest_frequency_cm-1": 1059, "optical_frequencies_at_gamma_cm-1": [36, 36, 50, 52, 67, 67, 67, 78, 78, 81, 85, 94, 94, 99, 100, 104, 104, 108, 111, 111, 111, 126, 126, 130, 136, 145, 145, 152, 155, 192, 192, 198, 207, 222, 222, 231, 231, 254, 257, 257, 310, 320, 320, 320, 347, 347, 355, 357, 358, 358, 363, 372, 372, 411, 418, 470, 470, 488, 537, 543, 699, 699, 728, 845, 845, 911, 912, 912, 935, 947, 947, 955, 959, 964, 1037], "highest_longitudinal_frequency_at_gamma_cm-1": 1050, "frequencies_at_zone_boundary_cm-1": {"R": [-24, 42, 45, 49, 51, 52, 60, 64, 65, 72, 72, 76, 77, 81, 85, 87, 93, 100, 100, 103, 104, 117, 120, 122, 124, 131, 134, 139, 140, 146, 146, 155, 182, 182, 198, 207, 208, 214, 216, 234, 254, 258, 289, 290, 312, 318, 334, 344, 344, 347, 359, 364, 366, 366, 370, 380, 405, 422, 460, 468, 489, 538, 545, 694, 698, 765, 813, 835, 901, 911, 918, 926, 941, 960, 964, 983, 989, 1057], "M": [-13, 39, 46, 46, 49, 53, 53, 57, 65, 67, 67, 69, 75, 82, 90, 98, 98, 102, 106, 106, 114, 114, 114, 127, 127, 127, 130, 147, 148, 148, 154, 154, 174, 189, 207, 207, 226, 228, 237, 237, 242, 258, 288, 304, 304, 323, 326, 341, 341, 345, 351, 357, 357, 369, 380, 380, 408, 432, 491, 498, 498, 548, 548, 648, 788, 788, 804, 873, 904, 933, 933, 944, 944, 950, 960, 960, 968, 1036], "A": [-2, 33, 43, 43, 50, 57, 65, 65, 67, 71, 71, 72, 80, 83, 83, 90, 97, 97, 105, 105, 106, 106, 112, 128, 129, 131, 131, 142, 142, 145, 154, 154, 168, 187, 201, 204, 204, 216, 235, 235, 240, 263, 291, 300, 300, 319, 322, 341, 347, 347, 362, 364, 364, 368, 376, 376, 404, 429, 468, 468, 489, 546, 546, 648, 770, 770, 786, 839, 897, 918, 925, 925, 933, 962, 964, 986, 986, 1056], "X": [11, 31, 35, 36, 43, 51, 57, 60, 61, 69, 70, 76, 78, 84, 87, 99, 102, 105, 106, 108, 110, 112, 114, 122, 123, 132, 137, 146, 147, 148, 150, 152, 188, 188, 205, 214, 216, 220, 230, 231, 253, 255, 291, 292, 311, 324, 338, 340, 344, 345, 356, 356, 358, 366, 372, 382, 413, 425, 470, 489, 505, 541, 546, 699, 721, 780, 833, 890, 909, 923, 931, 944, 947, 953, 958, 959, 966, 1036], "Z": [35, 35, 47, 47, 49, 51, 57, 57, 60, 66, 73, 76, 76, 82, 82, 87, 98, 99, 99, 100, 110, 110, 118, 120, 120, 124, 135, 137, 144, 144, 148, 157, 189, 189, 192, 205, 216, 221, 221, 228, 250, 258, 258, 315, 315, 316, 322, 348, 348, 358, 361, 361, 366, 368, 370, 370, 404, 412, 460, 460, 493, 538, 539, 698, 698, 719, 828, 828, 902, 914, 914, 922, 945, 963, 963, 975, 994, 1059]}, "dispersion_cm-1": {"(ζ, 0, 0)": {"ζ = 0": [0, 0, 0, 36, 47, 50, 52, 67, 67, 67, 78, 79, 81, 85, 94, 98, 99, 100, 104, 104, 108, 111, 111, 117, 126, 127, 130, 136, 145, 149, 152, 155, 192, 196, 198, 207, 222, 228, 231, 231, 254, 257, 263, 310, 320, 321, 332, 347, 348, 355, 357, 358, 358, 363, 372, 385, 411, 418, 470, 488, 505, 537, 543, 699, 728, 768, 845, 891, 911, 912, 935, 947, 947, 955, 955, 959, 964, 1037], "ζ = 1/4*": [20, 24, 33, 40, 44, 51, 54, 61, 63, 68, 72, 77, 80, 86, 88, 93, 102, 103, 105, 106, 110, 112, 115, 117, 123, 125, 135, 143, 147, 148, 151, 161, 182, 192, 203, 211, 219, 225, 230, 231, 253, 258, 271, 309, 313, 323, 334, 343, 346, 351, 355, 357, 358, 364, 372, 384, 413, 421, 470, 489, 505, 539, 544, 699, 724, 774, 839, 891, 910, 917, 934, 945, 947, 953, 957, 959, 965, 1037], "ζ = 1/2": [11, 31, 35, 36, 43, 51, 57, 60, 61, 69, 70, 76, 78, 84, 87, 99, 102, 105, 106, 108, 110, 112, 114, 122, 123, 132, 137, 146, 147, 148, 150, 152, 188, 188, 205, 214, 216, 220, 230, 231, 253, 255, 291, 292, 311, 324, 338, 340, 344, 345, 356, 356, 358, 366, 372, 382, 413, 425, 470, 489, 505, 541, 546, 699, 721, 780, 833, 890, 909, 923, 931, 944, 947, 953, 958, 959, 966, 1036]}, "(ζ, ζ, 0)": {"ζ = 0": [0, 0, 0, 36, 47, 50, 52, 67, 67, 67, 78, 79, 81, 85, 94, 98, 99, 100, 104, 104, 108, 111, 111, 117, 126, 127, 130, 136, 145, 149, 152, 155, 192, 196, 198, 207, 222, 228, 231, 231, 254, 257, 263, 310, 320, 321, 332, 347, 348, 355, 357, 358, 358, 363, 372, 385, 411, 418, 470, 488, 505, 537, 543, 699, 728, 768, 845, 891, 911, 912, 935, 947, 947, 955, 955, 959, 964, 1037], "ζ = 1/4*": [-11, 28, 34, 40, 46, 51, 52, 63, 65, 68, 73, 75, 81, 85, 87, 96, 98, 104, 107, 109, 111, 114, 115, 117, 125, 131, 133, 140, 143, 150, 151, 152, 183, 192, 204, 214, 220, 226, 230, 231, 251, 260, 278, 306, 310, 320, 338, 341, 344, 349, 353, 357, 358, 365, 375, 381, 412, 425, 482, 490, 500, 542, 546, 673, 757, 775, 830, 882, 905, 925, 934, 945, 946, 952, 958, 960, 966, 1036], "ζ = 1/3*": [-20, 31, 36, 46, 48, 51, 53, 59, 62, 65, 70, 77, 78, 86, 96, 97, 98, 105, 106, 107, 113, 114, 118, 123, 126, 128, 131, 137, 141, 149, 152, 152, 183, 191, 205, 213, 222, 227, 232, 232, 249, 260, 285, 301, 306, 321, 336, 340, 343, 347, 352, 357, 358, 367, 377, 380, 411, 429, 489, 491, 499, 544, 548, 661, 770, 780, 820, 878, 904, 929, 934, 944, 945, 951, 959, 960, 967, 1036], "ζ = 1/2": [-13, 39, 46, 46, 49, 53, 53, 57, 65, 67, 67, 69, 75, 82, 90, 98, 98, 102, 106, 106, 114, 114, 114, 127, 127, 127, 130, 147, 148, 148, 154, 154, 174, 189, 207, 207, 226, 228, 237, 237, 242, 258, 288, 304, 304, 323, 326, 341, 341, 345, 351, 357, 357, 369, 380, 380, 408, 432, 491, 498, 498, 548, 548, 648, 788, 788, 804, 873, 904, 933, 933, 944, 944, 950, 960, 960, 968, 1036]}, "(0, 0, ζ)": {"ζ = 0": [0, 0, 0, 36, 36, 50, 54, 67, 67, 68, 78, 78, 81, 86, 94, 94, 100, 104, 104, 107, 108, 111, 111, 113, 126, 126, 130, 145, 145, 145, 152, 174, 192, 192, 199, 208, 222, 222, 231, 240, 254, 257, 257, 310, 320, 321, 321, 347, 347, 355, 357, 358, 358, 364, 372, 372, 411, 418, 470, 470, 494, 540, 543, 699, 699, 728, 845, 845, 911, 912, 912, 938, 947, 947, 955, 964, 989, 1050], "ζ = 1/12*": [-3, 4, 20, 33, 40, 51, 55, 64, 68, 69, 75, 80, 82, 86, 93, 94, 98, 103, 103, 106, 107, 109, 113, 114, 125, 127, 131, 142, 145, 148, 152, 173, 191, 192, 198, 208, 221, 223, 231, 239, 254, 257, 257, 311, 320, 320, 320, 347, 347, 356, 356, 357, 359, 364, 371, 373, 411, 418, 469, 470, 494, 540, 543, 699, 699, 728, 844, 844, 910, 911, 912, 937, 948, 948, 957, 962, 989, 1051], "ζ = 1/4*": [18, 26, 34, 46, 46, 51, 57, 61, 65, 68, 74, 75, 83, 85, 88, 90, 94, 99, 105, 105, 105, 107, 115, 121, 121, 124, 134, 138, 140, 149, 150, 168, 190, 192, 196, 206, 220, 224, 229, 230, 252, 257, 258, 313, 318, 318, 321, 347, 349, 356, 358, 361, 362, 366, 369, 373, 409, 414, 464, 466, 494, 539, 541, 699, 699, 723, 836, 836, 906, 912, 914, 930, 954, 955, 956, 966, 991, 1055], "ζ = 1/2": [35, 35, 47, 47, 49, 51, 57, 57, 60, 66, 73, 76, 76, 82, 82, 87, 98, 99, 99, 100, 110, 110, 118, 120, 120, 124, 135, 137, 144, 144, 148, 157, 189, 189, 192, 205, 216, 221, 221, 228, 250, 258, 258, 315, 315, 316, 322, 348, 348, 358, 361, 361, 366, 368, 370, 370, 404, 412, 460, 460, 493, 538, 539, 698, 698, 719, 828, 828, 902, 914, 914, 922, 945, 963, 963, 975, 994, 1059]}}, "density_of_states": {"bin_width_cm-1": 100, "percent_of_modes": [22, 21, 12, 16, 6, 3, 1, 3, 3, 11, 1], "percent_imaginary": 0.7}, "mean_frequency_cm-1": null, "zero_point_energy_meV_per_atom": null, "vibrational_entropy_J_per_K_mol_atoms": null, "isochoric_heat_capacity_J_per_K_mol_atoms": null}, "ground_state": {"method": "r²SCAN", "program": "our DFT code", "energy_above_hull_meV_per_atom": 0, "magnetic_order": "none"}, "notes_on_the_results": {"notes": ["For the interpolation, each force constant, apart from the dipoles' part, which is summed by Ewald's method, is shared among its pair's periodic images, with weights that fall as the seventh power of their distance, and the shares are then adjusted to meet Born and Huang's conditions of rotational invariance and zero stress. That leaves the modes at the superlattice's own wavevectors as they were calculated.", "There are imaginary modes at 3 of the 6 wavevectors that were calculated. The lowest calculated mode is 24i cm⁻¹ at R. It has 62% of its kinetic energy on O, 15% on K and 11% on V, and moves the atoms mostly perpendicular to c. O moves furthest. So the crystal would probably distort at 0 K, unless zero-point motion prevents it. Heat can make such a structure stable, which harmonic phonons can't show.", "The sums over the modes don't count as values, since they need every mode to be real. With every imaginary mode, which is 0.7% of all, taken as a real one of the same size, the sums over the zone give a mean frequency of 342 cm⁻¹, a zero-point energy of 63.6 meV per atom, and at 298 K an entropy of 26.9 and a heat capacity of 19.3 J/(K·mol of atoms). The lowest gap in the spectrum runs from 385 to 403 cm⁻¹.", "The dispersion's lines are in the reciprocal axes of the conventional cell, and run from Γ up to the wave that doubles the primitive cell. A point with * is interpolated, which is least sure for the lowest branches, and can make a real mode imaginary, or an imaginary one real. At ζ = 0 the longitudinal modes have their shift for that direction."]}, "run_times": {"this_property": ["Our DFT code, r²SCAN single point (26 atoms, 64 k-points): 37 s on 4 vCPUs (AMD EPYC).", "Our DFT code, r²SCAN single point, 181 runs: from 13 s (26 atoms, 64 k-points) to 66 s (52 atoms, 32 k-points) on 16 vCPUs, summing to 1.7 h.", "Our DFT code, r²SCAN DFPT permittivity and Born charges with their ground state (26 atoms, 45 k-points, further k-points of its own for the field's response): 20 s on 16 vCPUs (AMD EPYC).", "phonopy, phonon spectrum and thermal properties from given force constants (26 atoms): 5 s on 4 vCPUs (AMD EPYC).", "phonopy, phonon spectrum and thermal properties from given force constants (26 atoms): 52 s on 1 vCPU (Intel Xeon).", "phonopy, phonon density of states from given force constants (26 atoms): 7 s on 1 vCPU (Intel Xeon).", "phonopy, phonon dispersion from given force constants (26 atoms): 1 s on 1 vCPU (Intel Xeon).", "Together these used 28 vCPU-hours."]}}